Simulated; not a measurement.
{"formula": "Ba3Sb4", "space_group": "Fdd2", "property": "electric field gradients and quadrupole couplings", "method": {"name": "r²SCAN+rVV10", "program": "dft", "known_error": "In our tests on 74 crystals, 83 quadrupole couplings of various elements lay typically 10% from the measured ones, and within 25% four times in five, though small ones can be far off."}, "notes": ["The gradients are for atoms at rest. Vzz is the tensor's principal value of largest size. A coupling is the size of eQVzz/h, for the isotope's tabulated quadrupole moment Q (Stone, IAEA, INDC(NDS)-0833, 2021). A site's number counts its element's sites in the structure's order.", "Spin–orbit coupling is left out, which can move the gradients at and beside Sb. In our tests it moved some heavy elements' by next to nothing, and Bi's in Bi₂Se₃ by over half.", "The remaining notes are on the crystal's structure and ground state.", "Without spin–orbit coupling, a narrow gap in r²SCAN+rVV10 of a compound of Sb, Te, Hg or Tl can be too wide as well as too narrow."], "values": {"sites": {"Ba1": {"Vzz_1e21_V_per_m2": 4.63, "asymmetry": 0.55, "isotope": "137Ba", "quadrupole_coupling_size_MHz": 26.4, "highest_NQR_line_MHz": 13.9}, "Ba2": {"Vzz_1e21_V_per_m2": -3.14, "asymmetry": 0.56, "isotope": "137Ba", "quadrupole_coupling_size_MHz": 17.9, "highest_NQR_line_MHz": 9.42}, "Sb1": {"Vzz_1e21_V_per_m2": 42.7, "asymmetry": 0.13, "Vzz_axis": "towards a neighbouring Sb", "isotope": "121Sb", "quadrupole_coupling_size_MHz": 560, "highest_NQR_line_MHz": 167}, "Sb2": {"Vzz_1e21_V_per_m2": -39.8, "asymmetry": 0.46, "Vzz_axis": "at 90° to its shortest bond (to Sb)", "isotope": "121Sb", "quadrupole_coupling_size_MHz": 523, "highest_NQR_line_MHz": 151}}}, "structure": {"cell": {"a": 16.561, "b": 20.052, "c": 6.666}, "sites": [["Ba", "8a", 0, 0, 0], ["Ba", "16b", 0.0033, 0.1664, 0.47], ["Sb", "16b", 0.0837, 0.3311, 0.4737], ["Sb", "16b", 0.0881, 0.496, 0.0035]], "relaxed_in": "r²SCAN+rVV10", "starting_structure": "a calculated one, made by putting other elements into a structure from the Materials Project or the Crystallography Open Database and relaxing it with the learned potential PET-OMat"}, "ground_state": {"method": "r²SCAN+rVV10", "program": "dft", "energy_above_hull_meV_per_atom": 0, "magnetic_order": "none"}, "notes_on_the_results": {"notes": ["By Löwdin's projections, Sb1's p orbital along the axis of Vzz holds 0.93 electrons, and the two across it 1.41 each on average; Sb2's p orbital along the axis of Vzz holds 1.45 electrons, and the two across it 1.01 each on average. These counts move charge from anions to cations, so they compare only between sites with like neighbours, and to about 0.03 electron. In our tests such counts followed large changes of a gradient, but not always those of about 10%."]}, "run_times": {"this_property": ["r²SCAN+rVV10 single point with electric field gradients (14 atoms, 81 k-points): 22 s on 16 vCPUs (AMD EPYC).", "r²SCAN+rVV10 single point (14 atoms, 81 k-points): 27 s on 16 vCPUs (AMD EPYC).", "Together these used 13 vCPU-minutes."]}}